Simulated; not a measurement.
{"what": "The least recoil energy that knocks Cl off a surface, as in sputtering and in the ion step of plasma atomic layer etching", "surface": "bare Mo(100), then modified (added Cl: 1 in the cell, or 1.3 per nm²)", "kick": "It's given to the Cl atom, along the outward normal.", "series": "Other records change the material, its ending, the modifier, its coverage, the kicked atoms or the angle.", "method": "Born–Oppenheimer molecular dynamics in plane-wave PAW DFT, with r²SCAN in VASP, a cutoff of 400 eV and no dipole correction. It has a shifted 2×2 mesh, Gaussian smearing of 0.2 eV, whose free energy it follows, and the PAW files Cl and Mo.", "search": "The kicked atoms are given one common velocity, and the rest start still, at 0 K. Velocity Verlet moves them on VASP's forces, with no thermostat and a time step that keeps each move under about 0.1 Å. As bonds stretch, the electrons are solved again from spin-polarised starts, and a lower state is taken. A trial near the threshold then goes back to about where that state became the lower. The energy that it still gains is added to the outward motion of the kicked atoms and their ligands. A trial ends once the leading atom has turned back, or has come clear, with whatever it carries, by 2.5 Å more than the covalent radii's sum and at least 4 Å, or by 0.8 Å less once it's over the whole slab and pulled by under 0.2 eV/Å. One that does neither in 1.6 ps or 700 steps, or that nears the slab's next image, counts as not leaving. One that is clear counts as leaving if it has energy to spare. That is its kinetic energy along the normal, less the binding that remains and the numerical drift of the total energy, of which a hot molecule, or one with atoms that weren't kicked, is charged only its rise's share. The binding comes from the slab and the fragment calculated apart, each neutral and as it stands. Kicks are tried until one that takes it off and one that doesn't lie within 6%. That assumes that a stronger kick never does less, which can fail where the atom runs into others or can take them with it. Where that seemed likely, a weaker kick was tried too.", "limits": "This is one site and one direction, and counts only the first flight. What leaves is taken to be neutral, and the electrons stay in their lowest state that was found. Their total spin is free to change, which a real flight may be too quick for, and would then cost more. There are no vibrations, which would spread the threshold, and no spin–orbit coupling, which would lower it for a heavy open-shell atom. It isn't the ion energy at which sputtering begins, since an ion passes on only part of its energy, and that has to be turned outwards.", "check_against_measurements": "Three thresholds in r²SCAN were checked against electron-beam damage. A threshold's largest part is the energy to free an atom, which was checked by 24 elements' cohesive energies, without zero-point or spin–orbit terms. In r²SCAN those are a mean of 0.36 eV (6%) off, and the differences between elements 0.51 eV (25%), of which 94% have the right sign. The three thresholds meet the marks that were set beforehand, but those differences miss theirs, of 20%, so a comparison between elemental solids is rough. Its bonds to other elements weren't checked.", "slab": "Mo₅₆Cl, over 79 Å². The slab was cut from the bulk crystal, with 7 atomic layers. The lowest 2 are held at the bulk's places. The modified layer is the lowest, in r²SCAN+rVV10 in our DFT code, of those that learned potentials proposed after 4,849 trial structures. A plasma leaves a layer that is less ordered, and often thicker. Its lattice is r²SCAN+rVV10's, from our DFT code. Its free atoms were relaxed in r²SCAN in VASP, to a largest force of 0.04 eV/Å.", "threshold_in_r²SCAN": {"eV": 4.74, "between_eV": [4.637, 4.892], "found": "where the spare energy vanishes, by interpolation", "the_Cl_leaves_just_above_it_as": "Cl", "ratio_to_the_frozen_removal_energy": 1.02}, "doubts": ["Some of these results are doubtful; see the notes after them."], "the_kicked_atoms": {"about": "In r²SCAN, before the kick. Bonds are judged by distance, up to 1.25 times the covalent radii's sum, but none is counted between a compound's cations, and only one for an H on a non-metal. Bader's charges scatter by about 0.1 e between like atoms.", "kicked_mass_Da": 35.5, "depth_of_the_Cl_under_the_highest_atom_Å": 0.0, "bonds_to_the_rest_Å": {"Cl–Mo": [2.5, 2.5]}, "Bader_charges_e": {"the_kicked_Cl": -0.62, "mean_of_the_atoms_that_hold_it": {"Mo": 0.19}}}, "frozen_removal_energy": {"about": "The energy to take the kicked atoms far away with every atom frozen, theirs and the slab's, as single points on the r²SCAN structure. The slab and the free atoms are each neutral, and each the lowest that a few starting spins led to. The other methods start from r²SCAN's electronic states, and only rVV10 has long-range dispersion. Nothing relaxes, so it's more than a desorption energy.", "eV": {"r²SCAN": 4.64, "r²SCAN+rVV10": 4.77, "PBEsol": 4.84, "RPBE": 4.19}, "the_methods": "agree that it costs energy", "spread_eV": 0.66, "spread_%_of_r²SCAN's": 14.1, "moments_in_r²SCAN_μB": {"free Cl": 1, "the slab that is left": 0.0}}, "trials_in_r²SCAN": [{"kick_eV": 4.637, "outcome": "Cl comes clear, but would fall back", "after_fs": 90, "steps_calculated": 33, "highest_rise_Å": 2.9, "kinetic_energy_along_the_normal_eV": 0.79, "binding_that_remains_eV": 0.91, "spare_eV": -0.11, "drift_of_the_total_energy_%_of_the_kick": -0.3}, {"kick_eV": 4.892, "outcome": "Cl leaves", "after_fs": 84, "steps_calculated": 33, "highest_rise_Å": 2.91, "kinetic_energy_along_the_normal_eV": 1.05, "binding_that_remains_eV": 0.9, "spare_eV": 0.15, "drift_of_the_total_energy_%_of_the_kick": -0.1}, {"kick_eV": 6.802, "outcome": "Cl leaves", "after_fs": 59, "steps_calculated": 32, "highest_rise_Å": 2.85, "kinetic_energy_along_the_normal_eV": 2.97, "binding_that_remains_eV": 0.92, "spare_eV": 2.09, "drift_of_the_total_energy_%_of_the_kick": -0.6}], "the_slowest_flight_that_left": {"about": "In r²SCAN, after the kick of 4.892 eV. The rise, the kinetic energy and the pull are along the normal, for the centre of mass of the kicked atoms with any ligands that hung on them, less any that have broken away. Their moment is that within the PAW spheres, which hold only part of it.", "columns": ["fs", "rise_Å", "kinetic_energy_eV", "the_cell's_potential_energy_eV", "pull_back_eV_per_Å", "moment_μB"], "rows": [[10.19, 0.51, 4.2, 0.69, 2.02, 0.0], [22.19, 1.04, 3.11, 1.77, 1.94, 0.0], [36.3, 1.58, 2.2, 2.66, 1.45, 0.0], [50.09, 2.02, 1.65, 3.21, 1.04, 0.0], [69.33, 2.55, 1.23, 3.63, 0.59, 0.0]], "hardest_pull_eV_per_Å": 2.1, "at_a_rise_of_Å": 0.69, "as_Cl_comes_clear": {"angle_from_the_normal_deg": 0, "kinetic_energy_of_its_sideways_motion_eV": 0.0, "kinetic_energy_of_the_slab_eV": 0.05, "largest_move_of_an_atom_of_the_slab_Å": 0.06}}, "least_energy_of_a_particle_that_could_give_the_kick": {"about": "By the kinematics of one elastic head-on collision, from the r²SCAN threshold. They hold only for one direct hit from behind the atom, as by an electron that has crossed a thin foil, and aren't thresholds for a plasma's ions.", "an_ion_eV": {"He": 13.0, "Ne": 5.13, "Ar": 4.76, "Kr": 5.67, "Xe": 7.08}, "an_electron_keV": 71.6}, "tests_of_the_method": {"The frozen removal energy in r²SCAN on a shifted 4×4 mesh": {"eV": 4.63, "difference_eV": -0.01, "difference_%": -0.2}}, "structure": {"about": "In Å, with atoms counted from 0.", "cell": [[8.893, 0.0, 0.0], [0.0, 8.893, 0.0], [0.0, 0.0, 25.5]], "symbols": ["Mo", "Mo", "Mo", "Mo", "Mo", "Mo", "Mo", "Mo", "Mo", "Mo", "Mo", "Mo", "Mo", "Mo", "Mo", "Mo", "Mo", "Mo", "Mo", "Mo", "Mo", "Mo", "Mo", "Mo", "Mo", "Mo", "Mo", "Mo", "Mo", "Mo", "Mo", "Mo", "Mo", "Mo", "Mo", "Mo", "Mo", "Mo", "Mo", "Mo", "Mo", "Mo", "Mo", "Mo", "Mo", "Mo", "Mo", "Mo", "Mo", "Mo", "Mo", "Mo", "Mo", "Mo", "Mo", "Mo", "Cl"], "positions": [[0.0, 2.223, 2.0], [2.223, 4.446, 2.0], [0.0, 6.67, 2.0], [2.223, 0.0, 2.0], [4.446, 2.223, 2.0], [6.67, 4.446, 2.0], [4.446, 6.67, 2.0], [6.67, 0.0, 2.0], [0.0, 0.0, 3.572], [2.223, 2.223, 3.572], [0.0, 4.446, 3.572], [2.223, 6.67, 3.572], [4.446, 0.0, 3.572], [6.67, 2.223, 3.572], [4.446, 4.446, 3.572], [6.67, 6.67, 3.572], [0.001, 6.663, 5.115], [2.224, 0.005, 5.114], [-0.001, 2.221, 5.111], [2.223, 4.451, 5.124], [4.446, 6.665, 5.124], [6.67, 0.002, 5.111], [4.446, 2.218, 5.114], [6.669, 4.453, 5.115], [-0.002, 4.446, 6.702], [2.22, 6.671, 6.693], [-0.001, 0.002, 6.705], [2.223, 2.223, 6.695], [4.449, 4.445, 6.692], [6.671, 6.67, 6.702], [4.447, 0.001, 6.695], [6.671, 2.221, 6.705], [0.003, 2.226, 8.252], [2.223, 4.446, 8.265], [-0.001, 6.671, 8.255], [2.222, 0.003, 8.25], [4.447, 2.221, 8.25], [6.67, 4.445, 8.255], [4.447, 6.67, 8.265], [6.666, -0.003, 8.252], [-0.003, 0.006, 9.837], [2.226, 2.23, 9.844], [-0.003, 4.412, 9.854], [2.214, 6.687, 9.837], [4.443, -0.007, 9.843], [6.673, 2.218, 9.837], [4.455, 4.428, 9.837], [6.672, 6.704, 9.854], [0.019, 6.375, 11.271], [2.269, 0.255, 11.278], [-0.035, 1.931, 11.356], [2.267, 4.711, 11.282], [4.403, 6.404, 11.282], [6.704, 0.293, 11.355], [4.401, 1.969, 11.278], [6.651, 4.741, 11.271], [7.78, 1.113, 13.461]], "held_atoms": [0, 1, 2, 3, 4, 5, 6, 7, 8, 9, 10, 11, 12, 13, 14, 15], "kicked_atoms": [56], "direction_of_the_kick": [0, 0, 1], "moves_of_over_0.2_Å_by_the_end_of_the_trial_at_4.892_eV": {"Cl 56": [0.0, 0.0, 2.91]}}, "notes_on_the_results": {"doubts": ["At 4.637 eV much binding remained where the trajectory stopped, 0.91 eV (20% of the kick). That usually means that the fragment still shares charge with the slab, which r²SCAN exaggerates. Any further loss to the slab is neglected.", "At 4.892 eV much binding remained where the trajectory stopped, 0.90 eV (18% of the kick). That usually means that the fragment still shares charge with the slab, which r²SCAN exaggerates. Any further loss to the slab is neglected."]}, "run_times": ["r²SCAN relaxation in VASP (57 atoms): 2,261 s on 32 vCPUs (Intel Xeon).", "single point in VASP (r²SCAN), 7 runs (56 to 57 atoms): 233 to 844 s each on 32 vCPUs (AMD EPYC, Intel Xeon).", "single points of a free atom or molecule in VASP, in several spin states (r²SCAN) (1 atoms): 31 s on 16 vCPUs (AMD EPYC).", "a leg of a r²SCAN trajectory in VASP, 6 runs (57 atoms): 485 to 5,069 s each on 32 vCPUs (AMD EPYC, Intel Xeon).", "single points in VASP (r²SCAN, r²SCAN+rVV10, PBEsol, RPBE), 2 runs (56 to 57 atoms): 287 to 361 s each on 32 vCPUs (AMD EPYC).", "single points of a free atom or molecule in VASP, in several spin states (r²SCAN, r²SCAN+rVV10, PBEsol, RPBE) (1 atoms): 41 s on 16 vCPUs (AMD EPYC).", "r²SCAN single point in VASP, with Bader's charges by critic2 (57 atoms): 510 s on 32 vCPUs (Intel Xeon)."]}